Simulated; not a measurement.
{"formula": "CrVO5", "space_group": "Pnma", "property": "band gap", "method": {"name": "HSE06, without phonons or spin–orbit coupling", "program": "dft", "known_error": "In our tests on seven magnetic oxides of Ti or V, HSE06's gap was 0.9 to 2.2 eV wider than the measured one."}, "notes": ["Whether the gap is direct is judged in the zone of the magnetic cell, which is twice as large as the crystal's primitive cell and folds its bands.", "HSE06 can hold up moments and open a false gap in a compound that is really a metal, as many with one d electron or a mixed valence are.", "The remaining notes are on the crystal's structure and ground state.", "r²SCAN+U can choose the wrong magnetic order, or give one to a crystal that really has none.", "A U can give moments to a compound with one d electron that really has none, as it does the metal SrVO₃, and VO₂, whose ions really pair."], "structure": {"cell": {"a": 7.355, "b": 6.558, "c": 7.669}, "sites": [["Cr", "4c", 0.122, 0.25, 0.1246], ["V", "4c", 0.3387, 0.25, 0.737], ["O", "4c", 0.1234, 0.25, 0.6921], ["O", "4c", 0.296, 0.25, 0.9932], ["O", "4c", 0.4399, 0.25, 0.4996], ["O", "8d", 0.1244, 0.0459, 0.25]], "relaxed_in": "r²SCAN+U (U = 1 eV on Cr and 1 eV on V)", "starting_structure": "a calculated one from the Alexandria database"}, "values": {"band_gap_eV": 2.32, "gap_type": "indirect, but nearly direct", "least_direct_gap_eV": 2.35, "sizes_of_the_largest_moments_within_atomic_spheres_μB": {"V": 0.68, "O": 0.11}}, "ground_state": {"method": "r²SCAN+U", "program": "dft", "energy_above_hull_meV_per_atom": 90, "band_gap_eV": 1.05, "magnetic_order": "antiferromagnetic"}, "notes_on_the_results": {"notes": ["The remaining notes are on the crystal's structure and ground state.", "Another structure of this formula, one built by analogy with a form of VMoO₅, in space group P4/n, lies 13 meV per atom below the crystal."]}, "run_times": {"this_property": ["HSE06 single point with band energies (56 atoms, 12 k-points, bands at 4 k-points, spin-polarised): 71 s on 32 vCPUs (AMD EPYC)."]}}